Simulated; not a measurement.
{"material": "amorphous Si₀.₇Ta₀.₃O₁.₃₁N₀.₅₆ on GaN", "family": "amorphous insulators on GaN and silicon carbide", "design": {"channel": "GaN", "host": "Si", "guest": "Ta", "share": 0.3, "nitrogen": 0.3}, "what": "one cell of amorphous Si₀.₇Ta₀.₃O₁.₃₁N₀.₅₆", "formula": "Ta12N22O53Si28", "method": "Quenched from the melt with the learned potential PET-MAD, which also gave the vibrations, and relaxed with its cell in r²SCAN (our DFT code). The gap with vibrations is from one snapshot, so its difference from the gap at rest is noisy. A gap is at Γ. It passes over one filled level for every 20 anions, and up to as many empty ones that are spread over fewer than ten atoms. The optical permittivity is from r²SCAN in VASP.", "check_against_measurements": {"summary": "Barriers for holes were compared with 18 photoemission values from three groups, mostly of simple oxides on GaN. A change of insulator within one group's values was 0.63 eV off, against 1.03 eV for predicting no change, but among the metal oxides alone it was hardly better than predicting no change. Barriers for electrons failed the same check (1.6 eV off, no better than no change), and oxynitrides, the interface's own dipole and the other properties are unchecked.", "properties": {"barrier for holes": {"bar": "missed, with an error in a change of 0.63 eV, where 0.5 was allowed and predicting no change gives 1.03", "least_change_taken_as_resolved": "0.65 eV"}}, "failed": {"barrier for electrons": "an error in a change of 1.63 eV, against a bar of 0.50 and 1.60 for predicting no change"}}, "known_limit": "Against 12 measured cases on GaN and SiC, ten of this method's conduction edges were within about 0.8 eV, as often high as low. MgO's was about 3 eV too low, and that of an oxide of Al and Ti 1.5 eV too high. So a change in the barrier for electrons between insulators was no better than predicting none.", "caveats": ["By our own rule, a cell is partly crystallised if its cations' strongest Bragg peak is over half a perfect crystal's. Glassy ones have 0.15 to 0.4 of it, and some lie between.", "The hybrid's gaps of these glasses can miss those of real films by about 2 eV either way. Silica's is 9.9 eV against a measured 8.9 (Afanas'ev and Stesmans, 2000), and MgO's barriers on GaN are 2.3 eV for holes and 0.1 for electrons, against a measured 1.2 and 2.8 (Supardan and colleagues, 2019)."], "quench_ps": 14.1, "partly_crystallised": false, "density_g_cm3": 4.217, "optical_permittivity_zz": 3.203, "gap_ev": {"r2scan": 3.499, "hse06": 4.43, "dielectric_dependent_pbe0": 5.719, "dielectric_dependent_pbe0_with_vibrations": 5.625}, "cations": {"Si": {"anions_around": 4.0, "median_bond_angstrom": 1.643}, "Ta": {"anions_around": 5.333, "median_bond_angstrom": 1.951}}, "largest_force_left_ev_angstrom": 0.019, "structure_from_learned_potential": {"lattice_angstrom": [[11.754, 0.0, 0.0], [0.0, 11.754, 0.0], [0.0, 0.0, 11.754]], "sites_fractional": [["Si", 0.8853, 0.3327, 0.625], ["O", 0.7378, 0.9675, 0.684], ["O", 0.7122, 0.5845, 0.2261], ["O", 0.2895, 0.7972, 0.7933], ["N", 0.7589, 0.7822, 0.3201], ["O", 0.1319, 0.9044, 0.4821], ["Si", 0.8725, 0.3222, 0.0223], ["Si", 0.5204, 0.2085, 0.4974], ["N", 0.4847, 0.3225, 0.5845], ["Ta", 0.7055, 0.9063, 0.4148], ["N", 0.189, 0.5285, 0.0138], ["O", 0.1941, 0.0991, 0.432], ["Ta", 0.1366, 0.2122, 0.3355], ["Ta", 0.3685, 0.9979, 0.0551], ["O", 0.4393, 0.2085, 0.3877], ["O", 0.6152, 0.5134, 0.0048], ["O", 0.4249, 0.8548, 0.208], ["Ta", 0.8684, 0.5657, 0.1667], ["O", 0.8741, 0.2417, 0.5207], ["O", 0.2959, 0.1142, 0.1538], ["Si", 0.4621, 0.871, 0.3421], ["Si", 0.0373, 0.3173, 0.8291], ["N", 0.7518, 0.3733, 0.6562], ["O", 0.9542, 0.5895, 0.0051], ["Si", 0.6398, 0.3881, 0.9529], ["Si", 0.0958, 0.6097, 0.0739], ["O", 0.7739, 0.3642, 0.9351], ["N", 0.7604, 0.9754, 0.1863], ["O", 0.2381, 0.5964, 0.747], ["N", 0.4399, 0.294, 0.1799], ["O", 0.5696, 0.6991, 0.6974], ["N", 0.5128, 0.9383, 0.7516], ["O", 0.991, 0.3404, 0.9558], ["O", 0.3877, 0.422, 0.4], ["Si", 0.6448, 0.0157, 0.7793], ["Ta", 0.4173, 0.9585, 0.5977], ["O", 0.84, 0.7395, 0.1059], ["N", 0.8809, 0.5751, 0.3435], ["O", 0.0923, 0.4318, 0.779], ["Si", 0.3862, 0.4278, 0.5397], ["Si", 0.2757, 0.4292, 0.9677], ["O", 0.626, 0.1541, 0.7435], ["Ta", 0.8902, 0.0963, 0.1935], ["N", 0.1219, 0.1941, 0.8248], ["N", 0.7122, 0.0016, 0.9037], ["N", 0.0815, 0.7597, 0.0545], ["Si", 0.6239, 0.0341, 0.2025], ["Si", 0.3887, 0.3145, 0.3149], ["O", 0.137, 0.7383, 0.6188], ["O", 0.9275, 0.0255, 0.7906], ["Si", 0.5471, 0.2109, 0.129], ["Si", 0.7546, 0.8249, 0.177], ["Si", 0.1983, 0.1605, 0.943], ["Ta", 0.0825, 0.9295, 0.0845], ["O", 0.5748, 0.3863, 0.8312], ["Si", 0.4945, 0.7878, 0.1049], ["N", 0.8056, 0.0275, 0.4723], ["O", 0.481, 0.7432, 0.3919], ["Ta", 0.8838, 0.9739, 0.614], ["Si", 0.0572, 0.7955, 0.5208], ["Si", 0.1812, 0.7202, 0.7477], ["O", 0.3852, 0.9338, 0.4368], ["Si", 0.22, 0.4624, 0.7355], ["O", 0.0663, 0.7288, 0.8253], ["O", 0.8322, 0.1797, 0.3173], ["O", 0.6565, 0.215, 0.4691], ["O", 0.2998, 0.4044, 0.8296], ["N", 0.5173, 0.0653, 0.1043], ["O", 0.0502, 0.7247, 0.4039], ["N", 0.9998, 0.9764, 0.2103], ["N", 0.0407, 0.0633, 0.6174], ["O", 0.4089, 0.7921, 0.6132], ["N", 0.2506, 0.303, 0.2661], ["N", 0.5789, 0.9627, 0.3244], ["O", 0.5973, 0.2788, 0.023], ["O", 0.8623, 0.409, 0.1298], ["Si", 0.7496, 0.6361, 0.3511], ["N", 0.0371, 0.5866, 0.2049], ["O", 0.4676, 0.6546, 0.1063], ["Ta", 0.5368, 0.6835, 0.5389], ["Ta", 0.9571, 0.7437, 0.944], ["O", 0.1123, 0.0752, 0.0111], ["O", 0.5046, 0.0873, 0.5602], ["O", 0.6282, 0.8086, 0.1215], ["O", 0.1068, 0.5198, 0.4228], ["O", 0.4464, 0.8577, 0.9931], ["O", 0.9844, 0.4277, 0.5871], ["O", 0.9388, 0.9214, 0.9836], ["O", 0.6205, 0.8425, 0.5276], ["O", 0.6435, 0.1734, 0.2227], ["N", 0.9266, 0.8316, 0.5717], ["O", 0.0918, 0.304, 0.4522], ["O", 0.4442, 0.5515, 0.5646], ["Si", 0.7865, 0.1698, 0.4457], ["Si", 0.1573, 0.0231, 0.5422], ["O", 0.4734, 0.6551, 0.8891], ["N", 0.9439, 0.257, 0.7357], ["O", 0.3148, 0.0785, 0.9274], ["N", 0.248, 0.2849, 0.0114], ["Si", 0.0233, 0.6024, 0.3485], ["O", 0.6672, 0.6191, 0.4619], ["Si", 0.0171, 0.1298, 0.743], ["Si", 0.3041, 0.2506, 0.1386], ["Ta", 0.617, 0.309, 0.6991], ["Si", 0.8393, 0.949, 0.8822], ["N", 0.2408, 0.423, 0.5935], ["O", 0.2428, 0.9135, 0.1079], ["O", 0.2717, 0.0151, 0.6259], ["O", 0.8445, 0.8125, 0.8448], ["Si", 0.1065, 0.4238, 0.5194], ["O", 0.0282, 0.1996, 0.2265], ["O", 0.864, 0.1894, 0.0622], ["Ta", 0.4559, 0.7817, 0.784], ["Si", 0.4878, 0.5708, 0.9979], ["O", 0.4054, 0.4626, 0.0061]]}, "structure_after_r2scan": {"lattice_angstrom": [[11.485, 0.051, 0.111], [0.051, 11.665, 0.149], [0.111, 0.149, 12.095]], "sites_fractional": [["Si", 0.8803, 0.327, 0.6278], ["O", 0.7352, 0.9713, 0.684], ["O", 0.7148, 0.5799, 0.2363], ["O", 0.2836, 0.7969, 0.7837], ["N", 0.7641, 0.7789, 0.3253], ["O", 0.1307, 0.9074, 0.4824], ["Si", 0.8758, 0.3266, 0.0227], ["Si", 0.5222, 0.2094, 0.4934], ["N", 0.4799, 0.3175, 0.5815], ["Ta", 0.7078, 0.9021, 0.419], ["N", 0.1935, 0.5331, 0.0079], ["O", 0.1873, 0.1066, 0.4307], ["Ta", 0.1273, 0.2173, 0.3299], ["Ta", 0.3699, 0.0029, 0.059], ["O", 0.4379, 0.2085, 0.3884], ["O", 0.62, 0.5194, 1.0], ["O", 0.4199, 0.8466, 0.2192], ["Ta", 0.8734, 0.5663, 0.1721], ["O", 0.8735, 0.2314, 0.5315], ["O", 0.294, 0.1184, 0.1538], ["Si", 0.4616, 0.866, 0.3452], ["Si", 0.0352, 0.3157, 0.8268], ["N", 0.7414, 0.3642, 0.6561], ["O", 0.9592, 0.5895, 0.0138], ["Si", 0.6411, 0.3918, 0.9519], ["Si", 0.1029, 0.6129, 0.0748], ["O", 0.7792, 0.371, 0.9349], ["N", 0.7631, 0.9735, 0.1888], ["O", 0.2407, 0.5943, 0.7355], ["N", 0.4422, 0.2974, 0.1834], ["O", 0.5709, 0.6854, 0.6918], ["N", 0.5109, 0.9299, 0.7476], ["O", 0.9966, 0.3372, 0.9535], ["O", 0.3811, 0.42, 0.4], ["Si", 0.6394, 0.0125, 0.7793], ["Ta", 0.4231, 0.9544, 0.589], ["O", 0.8436, 0.7377, 0.115], ["N", 0.8881, 0.5701, 0.3439], ["O", 0.0854, 0.4341, 0.7751], ["Si", 0.3803, 0.4221, 0.5359], ["Si", 0.278, 0.4307, 0.9614], ["O", 0.6107, 0.1511, 0.7451], ["Ta", 0.8875, 0.1028, 0.1951], ["N", 0.1262, 0.1939, 0.8234], ["N", 0.7059, 0.0009, 0.8997], ["N", 0.0856, 0.7631, 0.0482], ["Si", 0.6256, 0.0325, 0.2075], ["Si", 0.3863, 0.3153, 0.3145], ["O", 0.1284, 0.7372, 0.617], ["O", 0.9292, 0.0211, 0.7905], ["Si", 0.5529, 0.214, 0.1336], ["Si", 0.7573, 0.8232, 0.1862], ["Si", 0.2019, 0.165, 0.9423], ["Ta", 0.0812, 0.9331, 0.0819], ["O", 0.5734, 0.3864, 0.8356], ["Si", 0.4924, 0.7859, 0.1163], ["N", 0.8028, 0.0275, 0.4716], ["O", 0.4844, 0.7378, 0.3961], ["Ta", 0.8827, 0.9777, 0.6117], ["Si", 0.0531, 0.7967, 0.518], ["Si", 0.1771, 0.7173, 0.7407], ["O", 0.3835, 0.9307, 0.4371], ["Si", 0.217, 0.4595, 0.731], ["O", 0.064, 0.7223, 0.8238], ["O", 0.8472, 0.1841, 0.3247], ["O", 0.6583, 0.2228, 0.4568], ["O", 0.2974, 0.4033, 0.8262], ["N", 0.5188, 0.0693, 0.1146], ["O", 0.0473, 0.7301, 0.4028], ["N", 0.9994, 0.9816, 0.2066], ["N", 0.0431, 0.0634, 0.6211], ["O", 0.4079, 0.7858, 0.6085], ["N", 0.2474, 0.3065, 0.2638], ["N", 0.5803, 0.9581, 0.327], ["O", 0.6016, 0.2825, 0.027], ["O", 0.8671, 0.4106, 0.1283], ["Si", 0.7547, 0.6316, 0.3554], ["N", 0.0471, 0.591, 0.2069], ["O", 0.4642, 0.6524, 0.105], ["Ta", 0.5365, 0.6749, 0.5388], ["Ta", 0.959, 0.7425, 0.9449], ["O", 0.1123, 0.0786, 0.0084], ["O", 0.5146, 0.0833, 0.5532], ["O", 0.6283, 0.8038, 0.1367], ["O", 0.1134, 0.5272, 0.4274], ["O", 0.4508, 0.8646, 0.0111], ["O", 0.9771, 0.425, 0.5853], ["O", 0.9375, 0.9212, 0.9824], ["O", 0.614, 0.8448, 0.5302], ["O", 0.6546, 0.1726, 0.2217], ["N", 0.9182, 0.8339, 0.5681], ["O", 0.0823, 0.3134, 0.4404], ["O", 0.4392, 0.5455, 0.5606], ["Si", 0.7896, 0.1714, 0.4464], ["Si", 0.1581, 0.026, 0.5392], ["O", 0.4742, 0.6653, 0.8917], ["N", 0.9419, 0.2548, 0.7379], ["O", 0.3227, 0.0836, 0.9304], ["N", 0.2506, 0.2881, 0.0114], ["Si", 0.0308, 0.6063, 0.3473], ["O", 0.6733, 0.6134, 0.4667], ["Si", 0.0197, 0.1272, 0.745], ["Si", 0.3035, 0.2562, 0.1391], ["Ta", 0.6028, 0.3075, 0.705], ["Si", 0.8373, 0.9486, 0.8831], ["N", 0.2346, 0.4164, 0.5932], ["O", 0.2422, 0.9154, 0.1114], ["O", 0.2761, 0.0174, 0.6167], ["O", 0.8416, 0.8109, 0.8516], ["Si", 0.1018, 0.424, 0.5172], ["O", 0.0301, 0.2075, 0.214], ["O", 0.8599, 0.1933, 0.0638], ["Ta", 0.4537, 0.7742, 0.7718], ["Si", 0.4887, 0.576, 0.9963], ["O", 0.4109, 0.4627, 0.9957]]}, "run_times": ["r²SCAN and HSE06 on the channel's crystal in our DFT code (4 atoms): 11 s on 16 vCPUs (Intel Xeon).", "melt, quench and vibrations of the glass with PET-MAD, 6 runs (115 atoms): 1,551 to 2,114 s each on 4 vCPUs (AMD EPYC).", "r²SCAN relaxation of the glass in our DFT code, 6 runs (115 atoms): 243 to 648 s each on 16 vCPUs (AMD EPYC, Intel Xeon).", "levels of the glass in our DFT code, once with HSE06 and twice with dielectric-dependent PBE0, 6 runs (115 atoms): 191 to 747 s each on 16 vCPUs (AMD EPYC, Intel Xeon).", "melt and quench of the insulator on the channel with PET-MAD, 10 runs (299 atoms): 1,146 to 1,755 s each on 16 vCPUs (AMD EPYC, Intel Xeon).", "r²SCAN relaxation of the stack in our DFT code, 10 runs (389 atoms): 468 to 1,079 s each on 16 vCPUs (AMD EPYC, Intel Xeon)."]}